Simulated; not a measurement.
{"property": "XPS core-level shifts at a defect", "host": "α-Al₂O₃", "formula": "Al2O3", "space_group": "R-3c", "defect": "Cl on a site of O next to Y on a site of Al", "symbol": "Cl_O–Y_Al(+1)", "charge": 1, "series": ["Core-level shifts of Cl in α-Al₂O₃", "Core-level shifts of Y in α-Al₂O₃", "Core-level shifts of the host's atoms around a guest on a site of O next to Y on a site of Al in α-Al₂O₃"], "method": "Every value is calculated by DFT, and not measured, in the plane-wave PAW program VASP 6.6.1. The cell has 190 sites, on a lattice from r²SCAN in our DFT code, with one mean-value k-point, a cutoff of 410 eV and the PAW files Al_GW, Cl_GW, O and Y_sv. The start is the lowest state of this charge in an earlier search of many sites, shapes and spins, in r²SCAN and HSE06. Its relaxation is in the meta-GGA r²SCAN, as a closed shell. That state's bonds, charges and core levels are used to choose at most three atoms, within 5.5 Å of the defect. On that structure, r²SCAN, the screened hybrid HSE06 and the GGA PBEsol give each one's binding energy as the difference of two total energies (ΔSCF), without and with a whole core hole. Its electron leaves the cell, the valence electrons relax, and the atoms and the other core electrons are held. The hole has no spin, and there is no spin–orbit coupling. Such an energy holds a constant of the PAW file, so only its shift is given, from a reference in the same supercell. Our own code aligns each cell with the perfect one by its far atoms' core levels, and takes out the potential of a charged defect's images, as Kumagai and Oba's point charges (Phys. Rev. B 89, 195205) in the crystal's calculated static permittivity. Bader charges are from critic2, with the smooth valence density summed in the whole density's basins, so they can differ from all-electron ones. The warm-ups start from neutral atoms' density, which in a charged cell draws a harmless warning from VASP's mixer (BRMIX).", "definitions": "A positive shift is to a higher binding energy. It's that between two peaks of one sample, with one Fermi level, in the limit of few defects. A defect that moves the Fermi level also moves all the peaks together, which isn't counted. A charged defect's own potential is counted, with no screening by free carriers or by a nearby defect of the other sign. The initial-state part is from the Kohn–Sham core level in the ground state, and the screening part is the rest, which is negative where the electrons screen the hole better than at the reference. The final state is the one that an SCF with a closed shell reached, and there are no satellites, widths or intensities. Few atoms lie beside a dilute defect, so a shift doesn't show that its peak could be seen. A small v is a vacancy.", "lab_check": "This method missed its lab check, whose mark was a mean miss of 25%. On 36 shifts of a host's atom with one or two known bonds changed, r²SCAN's mean miss was 0.63 eV, or 56% of the measured shifts' mean size (59% in HSE06 and 52% in PBEsol). Of the 34 that were measured at 0.3 eV or more, it gave 33 the right sign and 1 almost no shift, but it gave the smaller shift of Si–H in silicon the wrong sign. All are lines of O, C, Si, Ge or As, so no metal's line was checked, and none was measured at a lone defect in a bulk crystal. They are of the same bond at a surface, at an interface or in a film, where its strain, screening and charge differ. Our shift was too large in 13 of the 14 where our defect was charged (mostly O–H), and too small in 15 of the 22 where it was neutral. On 6 shifts between two forms of a guest, mostly in heavily doped or implanted samples, r²SCAN's mean miss was 2.55 eV (89%), with every sign right. Most of that miss is from two shifts in SiO₂ between forms of opposite charge, which it made about 2.5 times too large.", "known_error": "In our tests in r²SCAN, a cell about twice as large moved 35 shifts at 16 charged defects by a mean 0.02 eV (1.5% of their mean size) and at most 0.08, and 12 shifts at 6 neutral ones by a mean 0.04 eV (6%) and at most 0.15, at a deep defect in silicon. A cutoff of 600 eV with harder PAW files for the light elements moved 20 shifts by a mean 0.01 eV (0.7%). Like atoms' core levels in the perfect cells differ by up to 0.04 eV, and mostly by under 0.01, so a shift of under 0.1 eV means little. Searching 61 defects again, with three times the random moves, found a lower state at 7 of their 183 stable charges (4%).", "notes": ["In our tests on a few gas molecules, the frozen core of this PAW file for Al put two Al 2p shifts a mean 0.15 eV (12%) off all-electron ΔSCF's in PySCF."], "lines": [{"line": "Cl 2p", "atom": "Cl1", "which": "the defect's own Cl", "neighbours_in_r²SCAN": "3 Al at 2.14 to 2.24 Å, 1 Y at 2.54 Å and 6 O at 2.69 to 2.76 Å", "Bader_charge_in_r²SCAN_e": -0.86, "against": "the line of Cl_O(+1) in the same crystal", "shift_eV": {"r²SCAN": -0.27, "HSE06": -0.26, "PBEsol": -0.26}, "agreement_between_methods": "The three methods agree on the sign. They span 0.01 eV, or 4% of their mean size.", "parts_in_r²SCAN_eV": {"initial_state": -0.25, "screening": -0.02}, "alignment_and_images_included_in_r²SCAN_eV": 0.01, "reference_sites_in_r²SCAN": [{"neighbours": "4 Al at 2.13 to 2.26 Å and 8 O at 2.66 to 2.76 Å", "Bader_charge_e": -0.91}]}, {"line": "Y 3d", "atom": "Y2", "which": "the defect's own Y", "neighbours_in_r²SCAN": "9 O at 2.02 to 3.00 Å and 1 Cl at 2.54 Å", "Bader_charge_in_r²SCAN_e": 2.14, "against": "the line of Y_Al(0) in the same crystal", "shift_eV": {"r²SCAN": 0.63, "HSE06": 0.65, "PBEsol": 0.58}, "agreement_between_methods": "The three methods agree on the sign. They span 0.07 eV, or 11% of their mean size.", "parts_in_r²SCAN_eV": {"initial_state": 0.79, "screening": -0.16}, "alignment_and_images_included_in_r²SCAN_eV": 0.41, "reference_sites_in_r²SCAN": [{"neighbours": "6 O at 2.06 to 2.29 Å", "Bader_charge_e": 2.17}]}, {"line": "Al 2p", "atom": "Al6", "which": "the Al whose bonds the defect changes most, or one of several such, which is on or near a site of its own, 2.1 Å from the nearest part of the defect", "neighbours_in_r²SCAN": "5 O at 1.78 to 2.01 Å and 1 Cl at 2.14 Å", "Bader_charge_in_r²SCAN_e": 2.49, "against": "the line of Al in the perfect crystal", "shift_eV": {"r²SCAN": 0.38, "HSE06": 0.38, "PBEsol": 0.36}, "agreement_between_methods": "The three methods agree on the sign. They span 0.02 eV, or 5% of their mean size.", "parts_in_r²SCAN_eV": {"initial_state": 0.5, "screening": -0.12}, "alignment_and_images_included_in_r²SCAN_eV": 0.42, "reference_sites_in_r²SCAN": [{"neighbours": "6 O at 1.86 to 1.97 Å", "Bader_charge_e": 2.51}]}], "structure_in_r²SCAN": {"shape": "One Cl lies on a 4-fold site of O, with 3 Al at 2.14 to 2.24 Å, 1 Y at 2.54 Å and 6 O at 2.69 to 2.76 Å. One Y lies 0.59 Å from a 6-fold site of Al, with 9 O at 2.02 to 3.00 Å and 1 Cl at 2.54 Å. Those two atoms are 2.54 Å apart.", "largest_force_eV_per_Å": 0.02, "nearest_and_most_shifted_atoms": {"columns": "atom, x, y and z (Å from the defect's middle), Bader charge (e), and initial-state shift (eV; Al 2p, Cl 2p, O 1s and Y 3d) from its own site in the perfect crystal, or for one of the defect's own atoms from its reference", "rows": ["Cl1 -0.434 -0.730 0.947 -0.86 -0.25", "Y2 0.434 0.731 -0.947 +2.14 +0.79", "O3 1.470 2.438 -1.219 -1.58 +0.06", "O4 -1.618 0.769 -1.208 -1.59 +0.16", "O5 1.245 -1.156 -1.273 -1.59 +0.17", "Al6 -2.317 -0.713 1.962 +2.49 +0.50", "Al7 0.490 -2.406 -0.046 +2.49 +0.42", "Al8 0.393 0.820 2.341 +2.50 +0.49", "O9 1.853 0.731 0.996 -1.62 +0.08", "O10 -0.411 1.982 1.015 -1.63 +0.08", "O11 -1.087 -2.138 -1.251 -1.67 +0.47", "O12 -1.369 -1.957 3.168 -1.67 +0.44", "O13 -1.328 0.568 3.152 -1.66 +0.36", "O14 1.935 0.593 -3.239 -1.67 +0.62", "O15 1.254 -0.661 3.127 -1.67 +0.38", "O16 -0.572 -3.508 0.933 -1.67 +0.44", "O17 -0.363 2.121 -3.256 -1.67 +0.59", "O18 -0.547 -0.664 -3.295 -1.67 +0.67", "O19 -3.595 -0.656 3.198 -1.67 +0.57", "O20 4.186 -0.705 -3.376 -1.68 +0.50"]}, "references": {"Cl_O(+1)": "One Cl lies on a 4-fold site of O, with 4 Al at 2.13 to 2.26 Å and 8 O at 2.66 to 2.76 Å.", "Y_Al(0)": "One Y lies 0.32 Å from a 6-fold site of Al, with 6 O at 2.06 to 2.29 Å."}, "primitive_cell_Å": ["-4.7596 0.0000 0.0000", "2.3798 -4.1219 0.0000", "-2.3798 1.3740 4.3321"], "supercell_matrix": [[-2, -3, -1], [0, 2, -1], [3, 0, -1]], "nearest_image_Å": 12.7}, "run_times": ["r²SCAN relaxation in VASP, with core levels and a triplet's single point, 3 runs (190 atoms): 634 to 736 s each on 16 vCPUs (AMD EPYC).", "r²SCAN relaxation of the perfect cell in VASP, with core levels and Bader charges (190 atoms): 284 s on 16 vCPUs (AMD EPYC).", "r²SCAN single point in VASP, and its Bader charges in critic2, 4 runs (190 atoms): 194 to 329 s each on 16 vCPUs (AMD EPYC, Intel Xeon).", "r²SCAN single points without a core hole and with each, in VASP, from a semilocal warm-up, 5 runs (190 atoms): 305 to 1,026 s each on 16 vCPUs (AMD EPYC).", "HSE06 single point without a core hole, in VASP, from a semilocal warm-up, 4 runs (190 atoms): 737 to 1,206 s each on 16 vCPUs (AMD EPYC, Intel Xeon).", "HSE06 single point with a core hole, in VASP, from a semilocal warm-up, 7 runs (190 atoms): 929 to 1,842 s each on 16 vCPUs (AMD EPYC, Intel Xeon).", "PBEsol single points without a core hole and with each, in VASP, from a semilocal warm-up, 5 runs (190 atoms): 177 to 346 s each on 16 vCPUs (AMD EPYC).", "PBEsol single point without a core hole, in VASP, from a semilocal warm-up (190 atoms): 63 s on 16 vCPUs (Intel Xeon)."]}